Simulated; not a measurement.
{"title": "Ligand's removal by a hydrogen atom, on α-cristobalite SiO₂(101) with 4.9 single silanols per nm²: first AlCl₃ monomer binds at O–H and loses Cl as HCl; and in this step an H atom takes the grafted group's Cl, as HCl", "sort": "ligand's removal by a hydrogen atom", "process": "Steps of this sort occur in a plasma's half-cycle of atomic layer deposition. These molecules and this surface are one of many combinations that were calculated for comparison, and need not be a working process.", "equation": "O–AlCl₂* + H → O–AlCl* + HCl", "notation": "A star marks what is bound to the surface. The atoms before a grafted atom count the surface's hydrogens that its ligands have taken, and it may be bonded to more.", "surface": "α-cristobalite SiO₂(101) with 4.9 single silanols per nm², carrying the product of O–H* + AlCl₃ → O–AlCl₂* + HCl. Its Al atom is bonded to one O and one OH of the face's own", "molecules": ["AlCl₃, aluminium trichloride", "H, hydrogen atom", "HCl, hydrogen chloride"], "series": [{"series": "on several surfaces: first AlCl₃ monomer binds at X–H and loses Cl as HCl; and in this step an H atom takes the grafted group's Cl, as HCl", "what_changes": "the surface", "here": "α-cristobalite SiO₂(101) with 4.9 single silanols per nm²"}, {"series": "on α-cristobalite SiO₂(101) with 4.9 single silanols per nm²: first MCl₃ binds at O–H and loses Cl as HCl; and in this step an H atom takes the grafted group's Cl, as HCl", "what_changes": "the central atom M", "here": "Al"}, {"series": "on α-cristobalite SiO₂(101) with 4.9 single silanols per nm²: first AlL₃ binds at O–H and loses L as HL; and in this step an H atom takes the grafted group's L, as HL", "what_changes": "the ligand L", "here": "Cl"}], "method": {"slab": "The slab was cut from the bulk crystal, with two sheets of tetrahedra. Its lowest layers are held at the bulk's places, and their cut bonds are capped with H. Its top was annealed with the learned potential PET-MAD-S 1.6, and r²SCAN+rVV10 then chose among several forms. The cell has r²SCAN+rVV10's own lattice constants. For this record DFT relaxed all but the 40 held atoms of the slab's 114 (AlSi₃₂H₁₅O₆₄Cl₂), in a periodic cell of 12.86 by 12.86 Å at 99° (1.63 nm²) that is 25 Å high.", "dft": "Plane-wave PAW DFT in our DFT code, with a cutoff of 540 eV (around which the plane waves fade out), the Γ point alone, Gaussian smearing of 0.01 eV and a dipole correction. Each gas is one molecule in a box, at the same cutoff. Structures were converged on r²SCAN+rVV10's own forces, to 0.03 eV/Å unless a doubt says otherwise, by our optimiser, in which a learned potential only chooses the next point. Each energy is then a single point with a search for lower electronic states, magnetic ones included. The values in HSE06-D3(BJ), rev-vdW-DF2, RPBE and ωB97M-V are such single points on r²SCAN+rVV10's structures, and not those methods' own minima or saddles. RPBE has no dispersion term, so can put a state that dispersion binds, as it does a large adsorbed molecule, far too high.", "search": "The radical was set down by rule at the 2 most open sites, and the path was sought in DFT from there, with no wider search. Each saddle has a negative curvature in DFT, and was followed down on both sides. Another path, or another reaction altogether, may exist.", "zero_point_terms": "They are harmonic, from the vibrations of 7 atoms at and around the reacting bonds, with all the others held. Each is for r²SCAN+rVV10's own states, and needn't suit a method whose value is between others.", "warnings": "The optimiser's points go through the program's interface for dynamics, which can warn of a trajectory's energy whenever the search jumps to an unrelated structure. A real change of electronic state at a given structure shows against its single point, and is then listed as a doubt."}, "known_errors": ["This sort of step hasn't been checked against measurements. Where 17 of our saddles' energies from the gas were set against experiments, mostly for small molecules on silicon and metals, r²SCAN+rVV10 was off by 0.38 eV on average (70% of their mean size), and too low in 16. On the same structures the error was 0.30 eV (55%) in rev-vdW-DF2, 0.28 eV (51%) in RPBE.", "On our structures, mostly of non-metals, VASP's single points repeated 133 of r²SCAN+rVV10's barriers to 0.008 eV on average (1% of their mean size), and 159 reaction energies to 0.012 eV (1%). A finer k-mesh moved such values by under 0.01 eV on average (under 1%), and by 0.17 eV at most.", "Energies are electronic ones, extrapolated to no smearing, with no zero-point, thermal or entropy terms and no spin–orbit coupling. They hold for this slab and coverage, and the slab's size wasn't varied for this case."], "reacting_bonds": {"site_and_mechanism": "at the ligand's Cl", "bonds_to_form": ["H115–Cl113"], "bonds_free_to_break_or_stay": ["Al112–Cl113"]}, "outcome": "One saddle was found on the path. The path's largest rise is from the path's start to the products apart.", "values": [{"quantity": "barrier", "definition": "The energy of the saddle less that of the path's start. That minimum lies above the reactants apart in ωB97M-V, so there the rise from the gas is larger.", "eV": {"r²SCAN+rVV10": 0.98, "HSE06-D3(BJ)": 1.01, "rev-vdW-DF2": 0.71, "RPBE": 0.71, "ωB97M-V": 1.21}, "agreement": "The slab's 4 methods with dispersion span 0.50 eV, or 51% of r²SCAN+rVV10's value.", "zero_point_term_to_add_eV": {"r²SCAN+rVV10": 0.06}}, {"quantity": "saddle's energy from the gas", "definition": "The energy of the saddle less that of the reactants apart. It's negative where the saddle lies below the gas's level.", "eV": {"r²SCAN+rVV10": 0.88, "HSE06-D3(BJ)": 0.98, "rev-vdW-DF2": 0.62, "RPBE": 0.79, "ωB97M-V": 1.25}, "agreement": "The slab's 4 methods with dispersion agree on the sign, and span 0.63 eV, or 72% of r²SCAN+rVV10's value. RPBE, without dispersion, has the same sign as r²SCAN+rVV10.", "zero_point_term_to_add_eV": {"r²SCAN+rVV10": 0.09}}, {"quantity": "reverse barrier", "definition": "The energy of the saddle less that of the path's end.", "eV": {"r²SCAN+rVV10": 0.36, "HSE06-D3(BJ)": 0.43, "rev-vdW-DF2": 0.34, "RPBE": 0.3, "ωB97M-V": 0.54}, "agreement": "The slab's 4 methods with dispersion span 0.20 eV, or 56% of r²SCAN+rVV10's value.", "zero_point_term_to_add_eV": {"r²SCAN+rVV10": -0.08}}, {"quantity": "largest rise", "definition": "Each method's own largest rise from one state to a later one, between the reactants and the products, among the states that it calculated. In r²SCAN+rVV10 it's from the path's start to the products apart.", "eV": {"r²SCAN+rVV10": 1.02, "HSE06-D3(BJ)": 1.01, "rev-vdW-DF2": 0.73, "RPBE": 0.79, "ωB97M-V": 1.25}, "agreement": "The slab's 4 methods with dispersion span 0.52 eV, or 51% of r²SCAN+rVV10's value.", "zero_point_term_to_add_eV": {"r²SCAN+rVV10": 0.09}}, {"quantity": "adsorption energy", "definition": "The energy of the path's start less that of the reactants apart. It's negative where the gas binds, before it reacts. That state is only where the aimed path led, and no other place was searched.", "eV": {"r²SCAN+rVV10": -0.1, "HSE06-D3(BJ)": -0.04, "rev-vdW-DF2": -0.09, "RPBE": 0.08, "ωB97M-V": 0.04}, "agreement": "The slab's 4 methods with dispersion disagree on the sign, and span 0.14 eV. RPBE, without dispersion, has the opposite sign to r²SCAN+rVV10.", "zero_point_term_to_add_eV": {"r²SCAN+rVV10": 0.03}}, {"quantity": "reaction energy", "definition": "The energy of the products apart less that of the reactants apart. It's negative where the step releases energy. The surface after was relaxed from this path's end, and may not be in its lowest form.", "eV": {"r²SCAN+rVV10": 0.92, "HSE06-D3(BJ)": 0.95, "rev-vdW-DF2": 0.64, "RPBE": 0.52, "ωB97M-V": 1.07}, "agreement": "The slab's 4 methods with dispersion agree on the sign, and span 0.43 eV, or 47% of r²SCAN+rVV10's value. RPBE, without dispersion, has the same sign as r²SCAN+rVV10.", "zero_point_term_to_add_eV": {"r²SCAN+rVV10": 0.12}}, {"quantity": "reaction energy before anything leaves", "definition": "The energy of the path's end less that of the reactants apart.", "eV": {"r²SCAN+rVV10": 0.53, "HSE06-D3(BJ)": 0.55, "rev-vdW-DF2": 0.28, "RPBE": 0.48, "ωB97M-V": 0.71}, "agreement": "The slab's 4 methods with dispersion agree on the sign, and span 0.43 eV, or 81% of r²SCAN+rVV10's value. RPBE, without dispersion, has the same sign as r²SCAN+rVV10.", "zero_point_term_to_add_eV": {"r²SCAN+rVV10": 0.17}}, {"quantity": "desorption energy of what leaves", "definition": "The energy of the products apart less that of the path's end. It includes the surface's relaxation afterwards, and no barrier to it was searched for.", "eV": {"r²SCAN+rVV10": 0.4, "HSE06-D3(BJ)": 0.4, "rev-vdW-DF2": 0.36, "RPBE": 0.03, "ωB97M-V": 0.37}, "agreement": "The slab's 4 methods with dispersion agree on the sign, and span 0.04 eV, or 10% of r²SCAN+rVV10's value.", "zero_point_term_to_add_eV": {"r²SCAN+rVV10": -0.05}}], "rate_constants": {"about": "log₁₀ of rates in s⁻¹ over one saddle at one site, by harmonic transition-state theory. Each takes its method's energies, and r²SCAN+rVV10's quantum vibrations of the atoms that the zero-point terms cover, with those under 50 cm⁻¹ raised to that. The spread is that of the methods with dispersion. It isn't the whole error, since tunnelling, other paths, anharmonic motion and the other atoms' entropy are left out. None is given where a barrier is too low for the theory, or from a molecule that the method binds by under 3kT. They haven't been checked against measurements, and aren't rates of growth or etching.", "tables": [{"of": "From the gas over the saddle. It's for a free site and an ideal gas at 1 Torr, and holds while adsorbed molecules mostly desorb again. None is given where they would mostly fill the site.", "rates": [{"celsius": 100, "log10_per_second": {"r²SCAN+rVV10": -7.5, "HSE06-D3(BJ)": -8.8, "rev-vdW-DF2": -4.0, "RPBE": -6.2, "ωB97M-V": -12.5}, "spread_in_decades": 8.5}, {"celsius": 200, "log10_per_second": {"r²SCAN+rVV10": -4.8, "HSE06-D3(BJ)": -5.8, "rev-vdW-DF2": -2.0, "RPBE": -3.8, "ωB97M-V": -8.7}, "spread_in_decades": 6.7}, {"celsius": 300, "log10_per_second": {"r²SCAN+rVV10": -3.0, "HSE06-D3(BJ)": -3.9, "rev-vdW-DF2": -0.7, "RPBE": -2.2, "ωB97M-V": -6.3}, "spread_in_decades": 5.6}, {"celsius": 400, "log10_per_second": {"r²SCAN+rVV10": -1.8, "HSE06-D3(BJ)": -2.5, "rev-vdW-DF2": 0.2, "RPBE": -1.1, "ωB97M-V": -4.6}, "spread_in_decades": 4.8}]}, {"of": "Backwards from the path's end over the saddle. The molecule can desorb instead, so this doesn't rank gases by how readily they react.", "rates": [{"celsius": 100, "log10_per_second": {"r²SCAN+rVV10": 8.6, "HSE06-D3(BJ)": 7.6, "rev-vdW-DF2": 8.8, "RPBE": null, "ωB97M-V": 6.1}, "spread_in_decades": 2.7}, {"celsius": 200, "log10_per_second": {"r²SCAN+rVV10": 9.4, "HSE06-D3(BJ)": 8.6, "rev-vdW-DF2": 9.5, "RPBE": null, "ωB97M-V": 7.4}, "spread_in_decades": 2.1}, {"celsius": 300, "log10_per_second": {"r²SCAN+rVV10": 9.9, "HSE06-D3(BJ)": 9.3, "rev-vdW-DF2": 10.0, "RPBE": null, "ωB97M-V": 8.2}, "spread_in_decades": 1.8}, {"celsius": 400, "log10_per_second": {"r²SCAN+rVV10": 10.2, "HSE06-D3(BJ)": 9.7, "rev-vdW-DF2": 10.4, "RPBE": null, "ωB97M-V": 8.8}, "spread_in_decades": 1.6}]}]}, "notes": ["A separate search over sites and conformers found no product of this equation alone that lies more than 0.05 eV below this path's."], "states": {"about": "All of these are r²SCAN+rVV10's, unless a key names another method. An atom's number is its place in the cell, and a bonded neighbour is any atom within about 1.3 times the sum of the covalent radii, which at a saddle can be a mere contact. Energies count from the surface before the step, with any arriving gas far away. An imaginary wavenumber is from DFT's curvature along a direction that the optimiser's model gave, so its size is a lower limit. Stiff vibrations are the harmonic ones above 1300 cm⁻¹, of the atoms around the reacting bonds alone. Atoms' moments are Hirshfeld's. A slab's gap and edges are those of the whole thin slab at its k-points, surface states and underside included, so they aren't the material's own. Where a molecule has no bound empty level, its LUMO is a state of its box. The dipole is the whole cell's, and is positive where its positive end is on top.", "in_order": [{"state": "the surface before the step", "is": "a minimum", "lengths_Å": {"Al112–Cl113": 2.12}, "stiff_vibrations_per_cm": [3502], "bonded_neighbours_Å": {"Al112": "O98 1.71, O105 1.91, Cl114 2.12, Cl113 2.12", "Cl113": "Al112 2.12"}, "bader_charges_e": {"Al112": 2.54, "Cl113": -0.82}, "gap_eV": {"r²SCAN+rVV10": 6.4, "HSE06-D3(BJ)": 7.31}, "band_edges_from_the_vacuum_eV": {"r²SCAN+rVV10": {"highest_filled": -8.35, "lowest_empty": -1.94}, "HSE06-D3(BJ)": {"highest_filled": -9.05, "lowest_empty": -1.73}}, "dipole_e_Å": -0.43}, {"state": "the arriving gas", "is": "an atom of H", "bonded_neighbours_Å": {"H115": "none"}, "bader_charges_e": {"H115": 0.0}, "moments_muB": {"molecule": 1.0, "H115": 1.0}}, {"state": "the path's start", "is": "a minimum", "energy_eV": -0.1, "lengths_Å": {"H115–Cl113": 3.01, "Al112–Cl113": 2.12}, "stiff_vibrations_per_cm": [3475], "bonded_neighbours_Å": {"Al112": "O98 1.71, O105 1.91, Cl113 2.12, Cl114 2.12", "Cl113": "Al112 2.12", "H115": "none"}, "bader_charges_e": {"Al112": 2.54, "Cl113": -0.82, "H115": 0.01}, "moments_muB": {"cell": 1.0, "H115": 0.85}, "gap_eV": {"r²SCAN+rVV10": 4.46, "HSE06-D3(BJ)": 6.21}, "dipole_e_Å": -0.43}, {"state": "the saddle", "is": "a saddle", "energy_eV": 0.88, "lengths_Å": {"H115–Cl113": 1.43, "Al112–Cl113": 2.61}, "angles_deg": {"Al112–Cl113–H115": 164}, "imaginary_wavenumber_per_cm": 182, "stiff_vibrations_per_cm": [1392, 3443], "bonded_neighbours_Å": {"Al112": "O98 1.72, O105 1.94, Cl114 2.14, Cl113 2.61", "Cl113": "H115 1.43, Al112 2.61", "H115": "Cl113 1.43"}, "bader_charges_e": {"Al112": 2.18, "Cl113": -0.55, "H115": 0.13}, "moments_muB": {"cell": 1.0, "Al112": 0.38, "H115": 0.27, "Cl113": 0.2}, "gap_eV": {"r²SCAN+rVV10": 2.09, "HSE06-D3(BJ)": 2.28}, "dipole_e_Å": -0.33}, {"state": "the path's end", "is": "a minimum", "energy_eV": 0.53, "lengths_Å": {"H115–Cl113": 1.3, "Al112–Cl113": 5.23}, "stiff_vibrations_per_cm": [2742, 3557], "bonded_neighbours_Å": {"Al112": "O98 1.73, O105 1.98, Cl114 2.16", "Cl113": "H115 1.30", "H115": "Cl113 1.30"}, "bader_charges_e": {"Al112": 1.79, "Cl113": -0.35, "H115": 0.35}, "moments_muB": {"cell": 1.0, "Al112": 0.74}, "gap_eV": {"r²SCAN+rVV10": 2.31, "HSE06-D3(BJ)": 2.72}, "dipole_e_Å": -0.39}, {"state": "the surface after the step", "is": "a minimum", "stiff_vibrations_per_cm": [3573], "bonded_neighbours_Å": {"Al112": "O98 1.73, O105 1.98, Cl114 2.16"}, "bader_charges_e": {"Al112": 1.78}, "moments_muB": {"cell": 1.0, "Al112": 0.75}, "gap_eV": {"r²SCAN+rVV10": 2.3, "HSE06-D3(BJ)": 2.71}, "band_edges_from_the_vacuum_eV": {"r²SCAN+rVV10": {"highest_filled": -5.08, "lowest_empty": -2.78}, "HSE06-D3(BJ)": {"highest_filled": -5.43, "lowest_empty": -2.71}}, "dipole_e_Å": -0.26}, {"state": "the leaving gas", "is": "a molecule of HCl", "lengths_Å": {"H115–Cl113": 1.28}, "stiff_vibrations_per_cm": [2970], "bonded_neighbours_Å": {"Cl113": "H115 1.28", "H115": "Cl113 1.28"}, "bader_charges_e": {"Cl113": -0.29, "H115": 0.29}, "homo_lumo_gap_eV": {"r²SCAN+rVV10": 7.77, "HSE06-D3(BJ)": 8.29}}]}, "structures": {"about": "Positions in Å of the reacting groups and the atoms that hold them, with the vacuum along +z. The slab is periodic in its plane, so two bonded atoms may be printed a cell apart. The minima and saddles are r²SCAN+rVV10's.", "the path's start": "O98 1.67 11.23 13.82; O105 4.63 11.35 14.04; Al112 2.95 11.35 14.95; Cl113 3.22 9.63 16.16; Cl114 2.97 13.21 15.96; H115 2.85 6.89 14.98", "the saddle": "O98 1.65 11.25 13.81; O105 4.63 11.32 14.04; Al112 2.92 11.32 14.96; Cl113 2.78 8.89 15.92; Cl114 2.99 13.22 15.95; H115 2.44 7.51 16.14", "the path's end": "O98 1.68 11.23 13.83; O105 4.65 11.37 14.07; Al112 2.92 11.32 15.03; Cl113 2.99 6.10 15.28; Cl114 3.00 13.30 15.89; H115 2.07 6.37 14.40"}, "run_times": ["search for the lowest product with the learned potential PET-MAD and D3(BJ), 2 runs (115 to 116 atoms): 303 to 583 s each on 16 vCPUs (AMD EPYC, Intel Xeon).", "first guesses at the step's saddles with the learned potential PET-MAD and D3(BJ) (116 atoms): 384 s on 16 vCPUs (AMD EPYC).", "relaxations with a learned potential, and not DFT (114 atoms): 39 s on one shared H100.", "checks of the proposed structures with the learned potential PET-MAD and D3(BJ) (116 atoms): 30 s on 8 vCPUs (Intel Xeon).", "r²SCAN+rVV10 relaxation in our DFT code, with the learned potential PET-MAD choosing the steps, 10 runs (112 to 114 atoms): 25 to 829 s each on 16 vCPUs (AMD EPYC, Intel Xeon).", "r²SCAN+rVV10 single point in our DFT code, with a search for lower electronic states, 13 runs (112 to 115 atoms): 40 to 260 s each on 16 vCPUs (AMD EPYC, Intel Xeon).", "r²SCAN+rVV10 relaxation of a molecule in our DFT code, with the learned potential PET-MAD choosing the steps, 3 runs (1 to 4 atoms): 13 to 27 s each on 8 vCPUs (AMD EPYC).", "r²SCAN+rVV10 single point of a molecule in our DFT code, with a search for lower electronic states, 3 runs (1 to 4 atoms): 15 to 27 s each on 8 vCPUs (AMD EPYC).", "r²SCAN+rVV10 search for saddles and their ends in our DFT code, with the learned potential PET-MAD choosing the steps (115 atoms): 3,645 s on 16 vCPUs (AMD EPYC 9755).", "rev-vdW-DF2 single point of a molecule in our DFT code, with a search for lower electronic states, 2 runs (1 to 2 atoms): 17 s each on 8 vCPUs (AMD EPYC, Intel Xeon).", "RPBE single point of a molecule in our DFT code, with a search for lower electronic states, 2 runs (1 to 2 atoms): 10 to 12 s each on 8 vCPUs (AMD EPYC, Intel Xeon).", "HSE06-D3(BJ) single point of a molecule in our DFT code, with a search for lower electronic states, 2 runs (1 to 2 atoms): 9 to 20 s each on 8 vCPUs (AMD EPYC, Intel Xeon).", "ωB97M-V single point of a molecule in our DFT code, with a search for lower electronic states, 2 runs (1 to 2 atoms): 31 to 64 s each on 8 vCPUs (AMD EPYC, Intel Xeon).", "rev-vdW-DF2 single point in our DFT code, with a search for lower electronic states (114 atoms): 50 s on 16 vCPUs (AMD EPYC).", "RPBE single point in our DFT code, with a search for lower electronic states (114 atoms): 29 s on 16 vCPUs (AMD EPYC).", "HSE06-D3(BJ) single point in our DFT code, with a search for lower electronic states (114 atoms): 16 s on one H200.", "ωB97M-V single point in our DFT code, with a search for lower electronic states (114 atoms): 25 s on one H200.", "rev-vdW-DF2 single points on 4 structures in our DFT code, with a search for lower electronic states (115 atoms): 368 s on 16 vCPUs (Intel Xeon).", "RPBE single points on 4 structures in our DFT code, with a search for lower electronic states (115 atoms): 314 s on 16 vCPUs (AMD EPYC).", "HSE06-D3(BJ) single points on 4 structures in our DFT code, with a search for lower electronic states (115 atoms): 582 s on 16 vCPUs (AMD EPYC).", "ωB97M-V single points on 4 structures in our DFT code, with a search for lower electronic states (115 atoms): 2,685 s on 16 vCPUs (Intel Xeon).", "r²SCAN+rVV10 force constants by finite differences in our DFT code, 5 runs (113 to 115 atoms): 376 to 2,137 s each on 16 vCPUs (AMD EPYC, AMD EPYC 9R45, Intel Xeon).", "r²SCAN+rVV10 force constants by finite differences in our DFT code, 2 runs (1 to 2 atoms): 34 to 37 s each on 8 vCPUs (AMD EPYC, Intel Xeon)."]}